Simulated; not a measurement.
{"formula": "Cs3Sb2(NO3)3F6", "space_group": "C2/c", "property": "elastic stiffness", "method": {"name": "r²SCAN, from the stresses under strains of about 1% with the atoms relaxed, at 0 K", "program": "dft", "known_error": "In our tests of r²SCAN on semiconductors and insulators without moments, the bulk modulus was typically 6% from the measured one (167 crystals), and the shear modulus 4%, mostly too high (57)."}, "notes": ["The constants are the independent ones, in Voigt's notation, with x along a and y in the plane of a and b.", "The first three moduli are a polycrystal's, as Hill's means of Reuss's and Voigt's bounds, and they give the sound speeds and the Debye temperature. The hydrostatic bulk modulus is a single crystal's, in the limit of zero pressure. The minimum conductivity is Cahill's estimate of what vibrations alone would carry in the same solid fully disordered, at high temperature, and isn't the crystal's.", "An elastically stable crystal can still have unstable vibrations.", "The values leave out spin–orbit coupling.", "The remaining notes are on the crystal's structure and ground state.", "The gap in r²SCAN is typically 20 to 30% too narrow, by our tests."], "structure": {"cell": {"a": 22.103, "b": 7.617, "c": 9.897, "beta": 90.56}, "sites": [["Cs", "4a", 0, 0, 0], ["Cs", "8f", 0.1868, 0.1312, 0.3442], ["Sb", "8f", 0.1145, 0.3529, 0.7201], ["N", "4e", 0, 0.3868, 0.25], ["N", "8f", 0.1872, 0.3676, 0.9941], ["O", "4e", 0, 0.5556, 0.25], ["O", "8f", 0.0439, 0.3082, 0.2016], ["O", "8f", 0.1525, 0.2444, 0.9575], ["O", "8f", 0.1928, 0.4031, 0.1173], ["O", "8f", 0.2149, 0.4545, 0.9079], ["F", "8f", 0.073, 0.1281, 0.7496], ["F", "8f", 0.0892, 0.3351, 0.5296], ["F", "8f", 0.1833, 0.2078, 0.6625]], "relaxed_in": "r²SCAN", "starting_structure": "a measured one from the Crystallography Open Database"}, "values": {"bulk_modulus_GPa": 15.4, "shear_modulus_GPa": 6.4, "young_modulus_GPa": 17.0, "poisson_ratio": 0.32, "elastically_stable": true, "elastic_constants_GPa": {"C11": 23.8, "C12": 10.2, "C13": 8.7, "C22": 28.5, "C23": 12.6, "C33": 25.7, "C44": 8.0, "C55": 6.1, "C66": 4.6, "C15": -2.8, "C25": 0.5, "C35": -0.1, "C46": 1.9}, "density_g_per_cm3": 3.76, "hydrostatic_bulk_modulus_GPa": 15.2, "bulk_modulus_bounds_GPa": [15.2, 15.7], "shear_modulus_bounds_GPa": [6.0, 6.8], "universal_anisotropy_index": 0.69, "bulk_over_shear_modulus": 2.39, "young_moduli_along_x_y_z_GPa": [17.9, 20.3, 19.2], "linear_compressibilities_along_x_y_z_per_TPa": [29.2, 14.8, 21.8], "longitudinal_sound_speed_km_per_s": 2.53, "transverse_sound_speed_km_per_s": 1.31, "mean_sound_speed_km_per_s": 1.47, "debye_temperature_K": 166, "minimum_lattice_thermal_conductivity_W_per_m_K": 0.42}, "ground_state": {"method": "r²SCAN", "program": "dft", "energy_above_hull_meV_per_atom": 87, "magnetic_order": "none"}, "run_times": {"this_property": ["r²SCAN relaxation in a fixed cell for the elastic constants, 9 runs (46 atoms, 24 k-points): from 35 s (4 steps) to 92 s (9 steps) on 16 vCPUs, summing to 11 min."]}}